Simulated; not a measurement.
{"formula": "Sr6Ni2RuO12", "space_group": "C2/m", "property": "orbital make-up of the electronic states", "method": {"name": "r²SCAN+U (U = 2.4 eV on Ni), with Löwdin's projections of the states", "program": "our DFT code", "known_error": "In our tests on eleven compounds of Cr to Ni, VASP's U, which acts on other orbitals than our DFT code's, gave the d states 1 to 9 points more of the valence edge, in one made the lowest empty state another band's, and moved the d states' centre up by up to 0.4 eV and the anion's p down by up to 0.6 in the five where those were compared, while another choice of orbitals often changes a share by 10 to 60% of itself."}, "notes": ["Our DFT code projects the states on free atoms' orbitals, made orthogonal by Löwdin's method, and our own script averages over energy, so counts and shares are approximate.", "A shell's centre is the mean energy of the middle 80% of its filled states, over all its element's atoms, and its marks are the means around their 10% and 90% points. Its count includes its share of the bonds, so a formally empty shell has one too.", "What a shell has below the lowest energy that is counted, as in the 2s bands of N, O and F, is left out, so its count can be short.", "Energies are from the Fermi level, and states are counted down to −12 eV. A shell may have gaps between its marks, so its centre is a mean and needn't be a level. Weight in a distant band can pull a mark far out, and the centre too.", "The U lowers the filled states of the shell that it acts on and raises the empty ones, so these figures depend on its size.", "Densities of states are of both spins, and are converged to about 5%, except beside narrow peaks and in dips. Those at the Fermi level are averaged over about 0.1 eV, so beside a steep edge they take in its tail.", "The rest of the states lies in shells that aren't named, such as most elements' outer s, or in no orbital, as between the atoms. Most metals' empty p shells aren't projected on, so their neighbours' counts and shares take in part of that weight.", "The empty d shell of Sr is projected on for the shares, and not for the counts.", "The d shell of Sr is wide enough to take in part of the neighbours' states, so its weight at the Fermi level can be too high.", "The remaining notes are on the crystal's structure and ground state.", "r²SCAN+U can choose the wrong magnetic order, or give one to a crystal that really has none."], "caution": "The crystal's structure or ground state is in some doubt; see the notes after the results.", "structure": {"cell": {"a": 16.412, "b": 5.445, "c": 6.787, "beta": 113.7}, "sites": [["Sr", "4i", 0.1246, 0, 0.7183], ["Sr", "4i", 0.2189, 0, 0.2855], ["Sr", "4i", 0.4515, 0, 0.7078], ["Ni", "4i", 0.3324, 0, 0.9997], ["Ru", "2a", 0, 0, 0], ["O", "4e", 0.25, 0.25, 0], ["O", "4i", 0.0537, 0, 0.3189], ["O", "4i", 0.2818, 0, 0.6859], ["O", "4i", 0.3859, 0, 0.3141], ["O", "8j", 0.0815, 0.248, 0.9995]], "relaxed_in": "r²SCAN+U (U = 2.4 eV on Ni)", "starting_structure": "a guess, made by putting other elements into another crystal's structure, and relaxing or resizing it with learned potentials"}, "values": {"filled_shells": {"Ni 3d": {"electrons_per_atom": 8.0, "centre_eV": -3.6, "lower_mark_eV": -5.2, "upper_mark_eV": -1.0}, "Ru 4d": {"electrons_per_atom": 5.5, "centre_eV": -4.56, "lower_mark_eV": -6.5, "upper_mark_eV": -0.3}, "O 2p": {"electrons_per_atom": 5.1, "centre_eV": -2.24, "lower_mark_eV": -5.1, "upper_mark_eV": -0.7}}, "states_at_the_fermi_level_per_eV_per_atom": 0.29, "mean_states_per_eV_per_atom_in_ranges_from_the_fermi_level": {"−1.5 to 0 eV": 1.0, "−0.3 to 0 eV": 0.43, "0 to 0.3 eV": 0.14, "0 to 1.5 eV": 0.17}, "shares_at_the_fermi_level_percent": {"O 2p": 60, "Ru 4d": 31, "Sr 4d": 3, "Ni 3d": 3, "the rest": 3}, "states_at_the_fermi_level_per_eV_per_atom_of_its_element": {"Sr 4d": 0.033, "Ni 3d": 0.1, "Ru 4d": 1.86, "O 2p": 0.3}}, "ground_state": {"method": "r²SCAN+U", "program": "our DFT code", "energy_above_hull_meV_per_atom": 1, "magnetic_order": "ferromagnetic", "kind_of_order_is_decided_in_this_method": false}, "notes_on_the_results": {"notes": ["Within 1.5 eV of the Fermi level the density of states, per eV and atom and averaged over about 0.1 eV, is highest (1.69) at −1.10 eV. It stays above half of that from −1.68 to −0.58 eV, which reaches beyond those 1.5 eV. Unaveraged, it is under 0.002, as in a gap or a very light band, from about +0.58 to +0.88 eV.", "The remaining notes are on the crystal's structure and ground state.", "The magnetic order is undecided, since the lowest states are too close to rank with confidence.", "The electrons with a U may settle in several states, and this is the lowest that a search found in this cell.", "The crystal comes out as a metal with its U, which suits insulators: a U favours moments, and an order of charges or orbitals that would open a gap can be missed.", "The ground state leaves out spin–orbit coupling, which is strong on Ru, and can change or remove the moments, and with them the order and any gap."]}, "run_times": {"this_property": ["Our DFT code, r²SCAN+U single point with density of states, 2 runs (21 atoms, 294 k-points, 1,859-point k-mesh for the density of states, spin-polarised): 3.8 to 4.2 min each on 16 vCPUs (AMD EPYC).", "Of these, the runs added for the analysis of the shells (methods run: r²SCAN+U) used 68 vCPU-minutes.", "Of these, the runs added for the analysis of the Fermi level (methods run: r²SCAN+U) used 61 vCPU-minutes.", "A calculation may also rest on runs that weren't added for it."]}}